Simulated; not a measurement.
{"formula": "Rb8Au3OBr3", "space_group": "R-3m", "property": "Bader charges", "method": {"name": "r²SCAN+rVV10, with Bader's analysis of the density", "program": "our DFT code", "known_error": "In our tests on over 100 crystals, our DFT code's and VASP's mean charges of an element differed by 0.01 e in the median, and by about 0.3 e at most, in perchlorates, where our DFT code's match a calculation with all the electrons."}, "notes": ["A Bader charge is not an oxidation state: in a salt it's usually smaller, and in an alloy it also counts how the atoms share the space.", "Our own script averages the atoms' charges, and gives any maximum of the density on a bond between two like atoms of a non-metal or metalloid to those atoms.", "The values leave out spin–orbit coupling.", "The remaining notes are on the crystal's structure and ground state.", "In our tests on compounds of Rh, Ir, Pd, Pt or Au with oxygen or a halogen, the gap in r²SCAN+rVV10 was typically 30 to 50% narrower than HSE06's, which may itself be too wide."], "values": {"mean_charges_e": {"Rb": 0.8, "Au": -0.8, "O": -1.48, "Br": -0.84}, "mean_basin_volumes_Å3": {"Rb": 29.3, "Au": 51.4, "O": 22.4, "Br": 47.6}}, "structure": {"cell": {"a": 9.556, "c": 23.538}, "sites": [["Rb", "6c", 0, 0, 0.251], ["Rb", "18h", 0.136, 0.864, 0.5684], ["Au", "9d", 0.5, 0, 0.5], ["O", "3b", 0, 0, 0.5], ["Br", "9e", 0.5, 0, 0]], "relaxed_in": "r²SCAN+rVV10", "starting_structure": "a calculated one from the Alexandria database"}, "ground_state": {"method": "r²SCAN+rVV10", "program": "our DFT code", "energy_above_hull_meV_per_atom": 69, "magnetic_order": "none"}, "notes_on_the_results": {"notes": ["The basins leave out 11% of the cell, where the density is under 0.001 electrons per bohr³."]}, "run_times": {"this_property": ["Our DFT code, r²SCAN+rVV10 single point with Bader charges (15 atoms, 4×4×4 k-mesh): 62 s on 4 vCPUs (Intel Xeon)."]}}